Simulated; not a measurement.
{"formula": "LaVO3", "space_group": "P2_1/c", "property": "Bader charges", "method": {"name": "r²SCAN+U (U = 1 eV on V), with Bader's analysis of the density", "program": "our DFT code", "known_error": "In our tests on over 100 crystals, our DFT code's and VASP's mean charges of an element differed by 0.01 e in the median, and by about 0.3 e at most, in perchlorates, where our DFT code's match a calculation with all the electrons."}, "notes": ["A Bader charge is not an oxidation state: in a salt it's usually smaller, and in an alloy it also counts how the atoms share the space.", "Our own script averages the atoms' charges, and gives any maximum of the density on a bond between two like atoms of a non-metal or metalloid to those atoms.", "The remaining notes are on the crystal's structure and ground state.", "In our tests on oxides, the gap in r²SCAN with a U missed measured ones by 0.5 eV on average, and was about as often too wide as too narrow.", "r²SCAN+U can choose the wrong magnetic order, or give one to a crystal that really has none.", "With a U, an order of the d orbitals can distort a crystal far more than it really does."], "structure": {"cell": {"a": 5.558, "b": 5.501, "c": 9.679, "beta": 124.84}, "sites": [["La", "4e", 0.2464, 0.0289, 0.7505], ["V", "2a", 0, 0, 0], ["V", "2d", 0.5, 0, 0.5], ["O", "4e", 0.1756, 0.2186, 0.4593], ["O", "4e", 0.2363, 0.7179, 0.4581], ["O", "4e", 0.3293, 0.0133, 0.2534]], "relaxed_in": "r²SCAN+U (U = 1 eV on V)", "starting_structure": "a measured one from the Crystallography Open Database"}, "values": {"mean_charges_e": {"La": 2.13, "V": 1.93, "O": -1.35}, "mean_basin_volumes_Å3": {"La": 17.4, "V": 7.6, "O": 11.9}}, "ground_state": {"method": "r²SCAN+U", "program": "our DFT code", "energy_above_hull_meV_per_atom": 0, "magnetic_order": "antiferromagnetic"}, "notes_on_the_results": {"notes": ["The remaining notes are on the crystal's structure and ground state.", "The crystal's structure is within 0.1 Å of space group Pnma.", "The crystal's relaxation began in space group Pnma with 20 atoms in the primitive cell, and didn't keep that symmetry."]}, "run_times": {"this_property": ["Our DFT code, r²SCAN+U single point with Bader charges (20 atoms, 150 k-points, spin-polarised): 82 s on 16 vCPUs (Intel Xeon)."]}}